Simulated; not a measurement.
{"formula": "C11H9Cl2N3O", "space_group": "P-1", "property": "refractive index and optical absorption", "method": {"name": "r²SCAN+rVV10 by independent particles, moved to HSE06's gap, without excitons, local fields, phonons or spin–orbit coupling", "program": "dft", "known_error": "In our tests on three crystals of molecules or rare-gas atoms the refractive index was 6 to 9% too high, partly because their relaxed cells are denser than the measured ones."}, "notes": ["Local fields, which are strong in a molecule or a molecular ion, would lower the index most along its bonds, and can halve the birefringence, though they hardly changed a carbonate's.", "The onsets rest on HSE06's gap, which is too narrow in such crystals, and leave out excitons, which lower a real edge and so take back much of that error, or reverse it. In our two tests, that gap lay 0.3 and 0.4 eV above the measured edge of absorption.", "Coordinates of k are in the reciprocal axes of the conventional cell.", "The remaining notes are on the crystal's structure and ground state.", "In a crystal of molecules, the gap in r²SCAN+rVV10 was typically 35 to 45% narrower than by G₀W₀ in our tests."], "values": {"refractive_index_at_long_wavelengths": 1.81, "electronic_permittivity": 3.29, "refractive_index_at_589_nm": 1.86, "refractive_index_at_589_nm_by_polarisation": {"at 13° from b": 1.67, "at 46° from c": 1.91, "at 35° from a": 1.99}, "birefringence_at_long_wavelengths": 0.272, "birefringence_at_589_nm": 0.326, "abbe_number": 21, "onset_of_direct_absorption_at_1_per_μm_eV": 3.85, "onset_above_band_gap_eV": 0.04, "onset_of_direct_absorption_at_10_per_μm_eV": 4.31, "direct_absorption_at_589_nm_per_μm": 0, "efficiency_of_an_ideal_solar_cell_0.5_μm_thick_by_direct_absorption_percent": 0.2}, "structure": {"cell": {"a": 6.66, "b": 6.9, "c": 12.22, "alpha": 80.84, "beta": 78.62, "gamma": 74.15}, "sites": [["C", "2i", -0.0032, 0.3738, 0.1207], ["C", "2i", 0.1878, 0.1355, 0.0317], ["C", "2i", 0.2333, 0.798, 0.5092], ["C", "2i", 0.2774, 0.5505, 0.1268], ["C", "2i", 0.3081, 0.4158, 0.3294], ["C", "2i", 0.3284, 0.2712, 0.5271], ["C", "2i", 0.3397, 0.8518, 0.4039], ["C", "2i", 0.3448, 0.7139, 0.5968], ["C", "2i", 0.424, 0.4657, 0.213], ["C", "2i", 0.4353, 0.3216, 0.4203], ["C", "2i", 0.4396, 0.1833, 0.6142], ["H", "2i", 0.1303, 0.5176, 0.8357], ["H", "2i", 0.0637, 0.82, 0.5225], ["H", "2i", 0.1413, 0.6668, 0.1595], ["H", "2i", 0.1573, 0.3062, 0.5423], ["H", "2i", 0.2385, -0.0008, 0.9901], ["H", "2i", 0.2567, 0.676, 0.6781], ["H", "2i", 0.3609, 0.6179, 0.0508], ["H", "2i", 0.4553, 0.6687, 0.814], ["H", "2i", 0.509, 0.5791, 0.2173], ["O", "2i", 0.1152, 0.4537, 0.3487], ["N", "2i", 0.0152, 0.7895, 0.9194], ["N", "2i", 0.1949, 0.395, 0.0973], ["N", "2i", 0.3211, 0.2427, 0.0395], ["Cl", "2i", 0.1977, 0.9589, 0.2966], ["Cl", "2i", 0.3054, 0.1192, 0.7451]], "relaxed_in": "r²SCAN+rVV10", "starting_structure": "a measured one from the Crystallography Open Database"}, "ground_state": {"method": "r²SCAN+rVV10", "program": "dft", "energy_above_hull_meV_per_atom": 337, "magnetic_order": "none"}, "notes_on_the_results": {"notes": ["Every transition is moved up by 0.79 eV, which makes the least direct gap 3.82 eV, as in HSE06. That is also its band gap, to within 0.02 eV.", "The transition across r²SCAN+rVV10's least direct gap, at the zone-boundary point k = (0, 0, 0.5), is forbidden or nearly so: its Kane energy 2|p|²/m is under 0.01 eV. The first transition at that point whose mean Kane energy is 1 eV or more lies 0.73 eV higher.", "Some polarisation reaches 1 per μm at 3.82 eV, and at 4.33 eV all of them do, a spread of 0.51 eV. The first polarisation lies at 28° from a and the last at 23° from b, 86° apart.", "Up to 11 eV, the mean ε₂, smoothed by 0.1 eV, has 5 peaks, of which the lowest in energy and the most prominent are 3.7 at 4.5 eV, 2.5 at 5.7 eV, 2.4 at 7.3 eV and 1.9 at 8.4 eV.", "The remaining notes are on the crystal's structure and ground state.", "Its volume ends 8% smaller than in the measured structure from which it began. The calculation leaves out thermal and zero-point expansion."]}, "run_times": {"this_property": ["HSE06 single point with band energies (52 atoms, 12 k-points, bands at 7 k-points): 41 s on 16 vCPUs (Intel Xeon).", "r²SCAN+rVV10 single point with independent-particle optics (52 atoms, 32 k-points, 215 bands, k·p interpolation between the k-points): 80 s on 16 vCPUs (Intel Xeon).", "r²SCAN+rVV10 single point with independent-particle optics (52 atoms, 32 k-points, 1 k-point for the optics, 74 empty bands): 16 s on 16 vCPUs (AMD EPYC).", "Together these used 37 vCPU-minutes."]}}